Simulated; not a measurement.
{"series": "A free film of a compound in the phase polar orthorhombic (Pca2₁) with (011) faces, 8 layers of cations thick, at +3% biaxial strain, bare", "what_changes": "the compound", "about": "These values are gathered from the members' own records, and the series may have further members that aren't given here. A pair of members is compared in the methods that have both. The methods disagree on it if two put it in opposite orders, each by more than any stated margin, and it's otherwise too close to tell if one is within that margin. Signs are counted likewise. A percentage is null where the mean size is within the margin. Agreement between methods doesn't show that they're right.", "quantities": [{"quantity": "the film's energy over the compound's usual crystal, in meV per cation", "methods_and_checks": ["Single points, in VASP unless another code is named, on r²SCAN+rVV10 structures that the learned potential PET-MAD searched, at 0 K with static nuclei. One-shot HSE06 is HSE06's energy and levels on r²SCAN+rVV10's orbitals, without self-consistency. r²SCAN+rVV10's bare surface energies, as means over Wulff shapes, against 17 measured on oxides, nearly all by calorimetry on powders: 28% off on average (our mark is 25%), and 7 are too large in size; the changes between them are 79% off (mark 50%), and 37 of 49 go the right way. This missed our marks. The measurements disagree too: monoclinic ZrO2 has 3.45 J/m² by its heat of solution (Radha et al., 2009), and 1.93 by that of adsorbing water (Drazin and Castro, 2015). r²SCAN+rVV10's shifts of the outer atoms, against 18 from diffraction on TiO2, Al2O3, MgO and ZnO: 64% off on average (our mark is 40%), and 12 are too large in size; 16 of 18 have the right sign. This missed our marks. A search with twice the effort, from another seed, found a lower form, by over 0.02 J/m², in 0 of 40 bare films that keep their phase. The largest gain was 0.00 J/m², or 0% of their mean surface energy. The records give the forms so found, but a film with no such start may have missed as much."], "members": [{"member": "HfO2", "note": "It has left its phase, as it was cut.", "r²SCAN+rVV10": 664.6, "r²SCAN": 581.6, "PBEsol": 545.9, "LDA": 641.7, "one-shot HSE06": 542.5, "HSE06": 539.3}, {"member": "ZrO2", "note": "It has left its phase, as it was cut.", "r²SCAN+rVV10": 587.4, "r²SCAN": 510.6, "PBEsol": 495.4, "LDA": 590.0, "one-shot HSE06": 495.0, "HSE06": 493.0}, {"member": "Hf0.5Zr0.5O2", "note": "It has left its phase, as it was cut.", "r²SCAN+rVV10": 624.3, "r²SCAN": 544.3, "PBEsol": 519.8, "LDA": 615.3, "one-shot HSE06": 517.4, "HSE06": 515.0}], "agreement": {"margin": 3.0, "all methods": {"on_each_member's_sign": {"agree": 3, "disagree": 0}, "on_each_pair's_order": {"agree": 3, "disagree": 0}}, "r²SCAN against r²SCAN+rVV10": {"on_each_member's_sign": {"agree": 3, "disagree": 0}, "on_each_pair's_order": {"agree": 3, "disagree": 0}, "mean_difference": -79.9, "mean_absolute_difference_as_percent_of_the_mean_size": 12.8, "mean_absolute_difference_in_changes_between_members_as_percent_of_their_mean_size": 8.0}, "PBEsol against r²SCAN+rVV10": {"on_each_member's_sign": {"agree": 3, "disagree": 0}, "on_each_pair's_order": {"agree": 3, "disagree": 0}, "mean_difference": -105.0, "mean_absolute_difference_as_percent_of_the_mean_size": 16.8, "mean_absolute_difference_in_changes_between_members_as_percent_of_their_mean_size": 34.6}, "LDA against r²SCAN+rVV10": {"on_each_member's_sign": {"agree": 3, "disagree": 0}, "on_each_pair's_order": {"agree": 3, "disagree": 0}, "mean_difference": -9.77, "mean_absolute_difference_as_percent_of_the_mean_size": 1.8, "mean_absolute_difference_in_changes_between_members_as_percent_of_their_mean_size": 33.0}, "one-shot HSE06 against r²SCAN+rVV10": {"on_each_member's_sign": {"agree": 3, "disagree": 0}, "on_each_pair's_order": {"agree": 3, "disagree": 0}, "mean_difference": -107.0, "mean_absolute_difference_as_percent_of_the_mean_size": 17.1, "mean_absolute_difference_in_changes_between_members_as_percent_of_their_mean_size": 38.5}, "HSE06 against r²SCAN+rVV10": {"on_each_member's_sign": {"agree": 3, "disagree": 0}, "on_each_pair's_order": {"agree": 3, "disagree": 0}, "mean_difference": -110.0, "mean_absolute_difference_as_percent_of_the_mean_size": 17.5, "mean_absolute_difference_in_changes_between_members_as_percent_of_their_mean_size": 40.0}}}, {"quantity": "the film's gap, in eV", "methods_and_checks": ["Single points, in VASP unless another code is named, on r²SCAN+rVV10 structures that the learned potential PET-MAD searched, at 0 K with static nuclei. One-shot HSE06 is HSE06's energy and levels on r²SCAN+rVV10's orbitals, without self-consistency. The crystals' ionisation energies in HSE06, one-shot or self-consistent, against 9 from photoemission on oxides and GaN: 7% off on average (our mark is 10%), and 3 are too large in size; the changes between them are 71% off (mark 50%), and 24 of 27 go the right way. This missed our marks. A search with twice the effort, from another seed, found a lower form, by over 0.02 J/m², in 0 of 40 bare films that keep their phase. The largest gain was 0.00 J/m², or 0% of their mean surface energy. The records give the forms so found, but a film with no such start may have missed as much. One-shot gaps are wider than self-consistent ones by 10% in TiO2, 32% in CeO2, and within 5% of them in our other compounds that had both."], "members": [{"member": "HfO2", "note": "It has left its phase, as it was cut.", "r²SCAN+rVV10": 4.51, "one-shot HSE06": 5.58, "HSE06": 5.43}, {"member": "ZrO2", "note": "It has left its phase, as it was cut.", "r²SCAN+rVV10": 4.26, "one-shot HSE06": 5.45, "HSE06": 5.33}, {"member": "Hf0.5Zr0.5O2", "note": "It has left its phase, as it was cut.", "r²SCAN+rVV10": 4.32, "one-shot HSE06": 5.51, "HSE06": 5.39}], "agreement": {"margin": 0.05, "all methods": {"on_each_member's_sign": {"agree": 3, "disagree": 0}, "on_each_pair's_order": {"agree": 2, "disagree": 0, "too_close_to_tell": 1}}, "one-shot HSE06 against r²SCAN+rVV10": {"on_each_member's_sign": {"agree": 3, "disagree": 0}, "on_each_pair's_order": {"agree": 3, "disagree": 0}, "mean_difference": 1.15, "mean_absolute_difference_as_percent_of_the_mean_size": 26.4, "mean_absolute_difference_in_changes_between_members_as_percent_of_their_mean_size": 48.0}, "HSE06 against r²SCAN+rVV10": {"on_each_member's_sign": {"agree": 3, "disagree": 0}, "on_each_pair's_order": {"agree": 2, "disagree": 0, "too_close_to_tell": 1}, "mean_difference": 1.02, "mean_absolute_difference_as_percent_of_the_mean_size": 23.4, "mean_absolute_difference_in_changes_between_members_as_percent_of_their_mean_size": 60.0}}}, {"quantity": "the vacuum's level beside the polarisation's negative face, over that beside its positive one, in eV", "methods_and_checks": ["Single points, in VASP unless another code is named, on r²SCAN+rVV10 structures that the learned potential PET-MAD searched, at 0 K with static nuclei. One-shot HSE06 is HSE06's energy and levels on r²SCAN+rVV10's orbitals, without self-consistency. It hasn't been checked against measurements. A search with twice the effort, from another seed, found a lower form, by over 0.02 J/m², in 0 of 40 bare films that keep their phase. The largest gain was 0.00 J/m², or 0% of their mean surface energy. The records give the forms so found, but a film with no such start may have missed as much."], "members": [{"member": "HfO2", "note": "It has left its phase, as it was cut.", "r²SCAN+rVV10": 0.0, "r²SCAN": 0.0, "PBEsol": 0.0, "LDA": 0.0}, {"member": "ZrO2", "note": "It has left its phase, as it was cut.", "r²SCAN+rVV10": 0.0, "r²SCAN": 0.0, "PBEsol": 0.0, "LDA": 0.0}, {"member": "Hf0.5Zr0.5O2", "note": "It has left its phase, as it was cut.", "r²SCAN+rVV10": 0.01, "r²SCAN": 0.01, "PBEsol": 0.0, "LDA": 0.0}], "agreement": {"margin": 0.05, "all methods": {"on_each_member's_sign": {"agree": 0, "disagree": 0, "too_close_to_tell": 3}, "on_each_pair's_order": {"agree": 0, "disagree": 0, "too_close_to_tell": 3}}, "r²SCAN against r²SCAN+rVV10": {"on_each_member's_sign": {"agree": 0, "disagree": 0, "too_close_to_tell": 3}, "on_each_pair's_order": {"agree": 0, "disagree": 0, "too_close_to_tell": 3}, "mean_difference": 0.0, "mean_absolute_difference_as_percent_of_the_mean_size": null, "mean_absolute_difference_in_changes_between_members_as_percent_of_their_mean_size": null}, "PBEsol against r²SCAN+rVV10": {"on_each_member's_sign": {"agree": 0, "disagree": 0, "too_close_to_tell": 3}, "on_each_pair's_order": {"agree": 0, "disagree": 0, "too_close_to_tell": 3}, "mean_difference": -0.00333, "mean_absolute_difference_as_percent_of_the_mean_size": null, "mean_absolute_difference_in_changes_between_members_as_percent_of_their_mean_size": null}, "LDA against r²SCAN+rVV10": {"on_each_member's_sign": {"agree": 0, "disagree": 0, "too_close_to_tell": 3}, "on_each_pair's_order": {"agree": 0, "disagree": 0, "too_close_to_tell": 3}, "mean_difference": -0.00333, "mean_absolute_difference_as_percent_of_the_mean_size": null, "mean_absolute_difference_in_changes_between_members_as_percent_of_their_mean_size": null}}}]}